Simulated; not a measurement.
{"formula": "Ba4B11O20F", "space_group": "Cmc2_1", "property": "an insulator's quasiparticle gap, as photoemission measures it", "method": {"name": "G₀W₀, starting from the crystal as relaxed in r²SCAN", "program": "dft", "settings": {"start": "r²SCAN"}, "as_run": ["G₀W₀ from r²SCAN, by the DFT code, on the structure that r²SCAN relaxed in the DFT code, with the screening's full dependence on frequency and without spin–orbit coupling or phonons."], "by_quantity": ["band gap, least direct gap: G₀W₀ from r²SCAN"], "in_general": "One step of many-body perturbation theory corrects a starting functional's band edges for screened exchange and correlation. Excitons, phonons and spin–orbit coupling, which usually lower absorption edges, are left out. Started from r²SCAN it averaged 0.1 eV above 24 simple solids' measured gaps, and started from HSE06 0.3, scattering by 0.2. From r²SCAN, shallow filled d levels left gaps too narrow, by 1.4 eV in CuCl and 0.5 in ZnO, probably partly because our basis is incomplete. The DFT code calculates the quasiparticle levels. Our own scripts extrapolate them in plane waves and k-points, interpolate the corrections onto the crystal's denser bands, and for heavy atoms may estimate spin–orbit coupling from its effect in r²SCAN.", "caveats": ["Leaving out phonons usually makes such a gap too wide, but G₀W₀ itself can fall short here, and the two errors then partly cancel: against measured gaps with the phonons' narrowing removed, G₀W₀ from r²SCAN was 0.3 eV too narrow in MgO and 0.9 in LiF."]}, "notes": ["G₀W₀ from r²SCAN, by the DFT code, on the structure that r²SCAN relaxed in the DFT code, with the screening's full dependence on frequency and without spin–orbit coupling or phonons."], "caution": "Some of these results are doubtful; see the notes after them.", "structure": {"cell": {"a": 18.841, "b": 10.727, "c": 8.648}, "sites": [["Ba", "4a", 0, 0.0845, 0], ["Ba", "4a", 0, 0.3283, 0.3689], ["Ba", "8b", 0.1728, 0.2519, 0.7037], ["B", "4a", 0, 0.3279, 0.7795], ["B", "8b", 0.0652, 0.4167, 0.0112], ["B", "8b", 0.148, 0.2536, 0.1033], ["B", "8b", 0.1627, 0.0993, 0.3143], ["B", "8b", 0.1798, 0.032, 0.0493], ["B", "8b", 0.19, 0.4671, 0.0295], ["O", "4a", 0, 0.2421, 0.6663], ["O", "4a", 0, 0.4761, 0.0544], ["O", "8b", 0.063, 0.369, 0.8481], ["O", "8b", 0.08, 0.3129, 0.1144], ["O", "8b", 0.1224, 0.4878, 0.5188], ["O", "8b", 0.1425, 0.1435, 0.0029], ["O", "8b", 0.1535, 0.0794, 0.4688], ["O", "8b", 0.1652, 0.0014, 0.214], ["O", "8b", 0.1713, 0.2185, 0.262], ["O", "8b", 0.203, 0.3409, 0.0395], ["O", "8b", 0.2434, 0.4471, 0.5291], ["F", "4a", 0, 0.0888, 0.2957]], "relaxed_in": "r²SCAN", "starting_structure": "a measured one from the Crystallography Open Database"}, "values": {"band_gap_by_G₀W₀_from_r²SCAN_in_eV": 8.02, "least_direct_gap_by_G₀W₀_from_r²SCAN_in_eV": 8.02, "excess_of_the_least_direct_gap_over_the_band_gap_by_G₀W₀_from_r²SCAN_in_eV": 0}, "notes_on_the_results": {"notes": ["Band gap by G₀W₀: 8.02 eV, direct, at Γ. Other k-points, in another valley or along a flat band, lie so near an edge in energy that whether the gap is direct is too close to tell. Taken at face value, the valence band is about as high at the zone-boundary point k = (0.5, 0.5, 0) as at Γ. Here k is in the reciprocal axes of the conventional cell.", "In r²SCAN, G₀W₀'s two edge states lie 5.60 eV apart. With bare exact exchange in place of r²SCAN's exchange and correlation they would lie 14.9 eV apart, so screening takes back 6.9 eV. The quasiparticles' weights Z are 0.80 at the top and 0.88 at the bottom.", "Convergence: 9 k-points, with the screening and the empty bands cut off at 100 eV, give an unconverged 7.38 eV. Extrapolating the mesh, from 4 and 9 points, changes that by −0.01 eV. Extrapolating the basis, by runs with harder PAW files and cutoffs of up to 260 eV on a coarser mesh, and by a remainder that is fitted to higher cutoffs in small cells, changes it by +0.64 eV. The numerical error is about ±0.10 eV, mostly from the basis.", "Leaving out phonons usually makes such a gap too wide, but G₀W₀ itself can fall short here, and the two errors then partly cancel: against measured gaps with the phonons' narrowing removed, G₀W₀ from r²SCAN was 0.3 eV too narrow in MgO and 0.9 in LiF. Spin–orbit coupling changes r²SCAN's gap by under 0.02 eV."], "on_the_method": {"caveats": ["The numerical error is about ±0.10 eV, mostly from the basis."], "uncertainty_of_the_calculation": {"band gap": "0.1 eV"}}}, "run_times": {"this_calculation": ["G₀W₀@r²SCAN quasiparticle energies with their ground state, 2 runs (72 atoms): 42 s (1 k-point, 2,335 bands, 105 eV screening cutoff) and 2.2 min (4 k-points, 2,185 bands, 100 eV screening cutoff) on 16 vCPUs (Intel Xeon).", "G₀W₀@r²SCAN quasiparticle energies with their ground state, 3 runs (72 atoms): from 83 s (1 k-point, 4,406 bands, 165 eV screening cutoff) to 7.0 min (1 k-point, 8,520 bands, 260 eV screening cutoff) on 60 vCPUs (Intel Xeon), summing to 12 min.", "G₀W₀@r²SCAN quasiparticle energies with their ground state (72 atoms, 1 k-point, 2,185 bands, 100 eV screening cutoff): 89 s on 4 vCPUs (Intel Xeon).", "r²SCAN single point with band energies, 2 runs (72 atoms, 16 k-points): 30 s (bands at 3 k-points) and 37 s (bands at 2 k-points) on 16 vCPUs (Intel Xeon).", "r²SCAN+SOC single point with band energies (72 atoms, 16 k-points, with a search for the band edges over many further k-points): 2.9 min on 16 vCPUs (AMD EPYC).", "Together these used 14 vCPU-hours."]}}